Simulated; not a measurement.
{"formula": "W5Si3", "space_group": "I4/mcm", "property": "pair of antisites", "of": {"defect": "Si and W on each other's sites", "charge": 0}, "method": {"name": "r²SCAN supercell, relaxed in a fixed cell", "program": "dft", "known_error": "It wasn't checked against measurement; in seven tests a larger cell changed it by up to 0.34 eV, and may change it by more where the two atoms aren't neighbours or leave their sites."}, "notes": ["Two nearby atoms of unlike elements, from among Si and W, were exchanged in a supercell of 48 atoms that repeats every 9.6 Å, and all atoms were relaxed in the fixed cell.", "An element's sites are numbered in the order in which the structure lists them.", "The values leave out spin–orbit coupling."], "structure": {"cell": {"a": 9.618, "c": 4.941}, "sites": [["W", "4b", 0, 0.5, 0.25], ["W", "16k", 0.0755, 0.2236, 0], ["Si", "4a", 0, 0, 0.25], ["Si", "8h", 0.1678, 0.6678, 0]], "relaxed_in": "r²SCAN", "starting_structure": "a calculated one from the Materials Project"}, "values": {"energy_to_exchange_two_nearby_atoms_eV": 2.07}, "ground_state": {"method": "r²SCAN", "program": "dft", "energy_above_hull_meV_per_atom": 20, "magnetic_order": "none"}, "notes_on_the_results": {"notes": ["The cheapest pair is Si2–W1 (2.60 Å), whose exchange takes 2.07 eV.", "The mean distance to the atoms that were nearest to each site goes from 2.67 to 2.70 Å with W on Si2's site (1 Si and 9 W, which end at 2.57 to 2.86 Å) and from 2.55 to 2.56 Å with Si on W1's site (3 W and 3 Si, which end at 2.39 to 2.93 Å).", "A learned potential (PET-OMat) gave DFT its first guesses. It also pushed the atoms around this pair to look for other minima, and the lowest that it reached in that way led DFT to the form that counts. Also relaxed: Si2–W1 (2.60 Å) from its first guess, 0.06 eV higher; Si2–W2 (2.53 Å), 0.43 eV higher; Si2–W2 (2.56 Å), 0.51 eV higher. Further pairs were relaxed only with that potential, which puts Si1–W1 (5.41 Å), Si2–W2 (2.83 Å), Si1–W1 (4.81 Å) and Si1–W2 (2.58 Å) higher, though it can misrank them."]}, "run_times": {"this_property": ["The learned potential PET-OMat, relaxations of a supercell with an antisite pair (48 atoms, 7 defect positions): 24 s on 16 vCPUs (Intel Xeon).", "r²SCAN relaxation in a fixed cell, 5 runs (48 atoms, 3×3×3 k-mesh): from 28 s (5 steps) to 60 s (6 steps) on 16 vCPUs, summing to 3.6 min.", "r²SCAN single point, 11 runs: from 45 s (48 atoms, 3×3×3 k-mesh, spin-polarised) to 2.4 min (48 atoms, 200 k-points) on 16 vCPUs (AMD EPYC), summing to 12 min.", "r²SCAN single point (16 atoms, 81 k-points): 6 s on 4 vCPUs (AMD EPYC).", "Together these used 4.3 vCPU-hours.", "Its runs, timed or not, include those on the perfect crystal."]}}